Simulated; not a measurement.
{"formula": "LaTe2", "space_group": "Immm", "property": "electric field gradients and quadrupole couplings", "method": {"name": "r²SCAN+rVV10", "program": "dft", "known_error": "In our tests on 74 crystals, 83 quadrupole couplings of various elements lay typically 10% from the measured ones, and within 25% four times in five, though small ones can be far off."}, "notes": ["The gradients are for atoms at rest. Vzz is the tensor's principal value of largest size. A coupling is the size of eQVzz/h, for the isotope's tabulated quadrupole moment Q (Stone, IAEA, INDC(NDS)-0833, 2021). A site's number counts its element's sites in the structure's order.", "Spin–orbit coupling is left out, which can move the gradients at and beside Te. In our tests it moved some heavy elements' by next to nothing, and Bi's in Bi₂Se₃ by over half.", "The remaining notes are on the crystal's structure and ground state.", "The ground state's two gaps alone don't show whether spin–orbit coupling has inverted the bands."], "caution": "The crystal's structure or ground state is in some doubt; see the notes after the results.", "values": {"sites": {"La": {"Vzz_1e21_V_per_m2": -2.12, "asymmetry": 0.8, "Vzz_axis": "along b", "isotope": "139La", "quadrupole_coupling_size_MHz": 10.6, "highest_NQR_line_MHz": 2.11}, "Te1": {"Vzz_1e21_V_per_m2": 76.3, "asymmetry": 0.09}, "Te2": {"Vzz_1e21_V_per_m2": -5.04, "asymmetry": 0.05}}}, "structure": {"cell": {"a": 4.55, "b": 6.313, "c": 14.764}, "sites": [["La", "4i", 0, 0, 0.3517], ["Te", "4g", 0, 0.2805, 0], ["Te", "4j", 0.5, 0, 0.2028]], "relaxed_in": "r²SCAN+rVV10", "starting_structure": "a calculated one from the Alexandria database"}, "ground_state": {"method": "r²SCAN+rVV10", "program": "dft", "energy_above_hull_meV_per_atom": 80, "magnetic_order": "none"}, "notes_on_the_results": {"notes": ["The remaining notes are on the crystal's structure and ground state.", "The crystal's relaxation began in space group C2/m with 6 atoms in the primitive cell, and ended within 0.03 Å of the higher symmetry of space group Immm.", "The crystal lies 80 meV per atom above another structure of this formula, one from the Materials Project in space group P4bm.", "In r²SCAN+rVV10, a gap as narrow as this crystal's is often half the real one, or less."]}, "run_times": {"this_property": ["r²SCAN+rVV10 single point with electric field gradients (6 atoms, 200 k-points): 28 s on 4 vCPUs (Intel Xeon)."]}}